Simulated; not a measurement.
{"formula": "Ca2SiO4", "space_group": "C2/c", "property": "Bader charges", "method": {"name": "r²SCAN, with Bader's analysis of the density", "program": "our DFT code", "known_error": "In our tests on over 100 crystals, our DFT code's and VASP's mean charges of an element differed by 0.01 e in the median, and by about 0.3 e at most, in perchlorates, where our DFT code's match a calculation with all the electrons."}, "notes": ["A Bader charge is not an oxidation state: in a salt it's usually smaller, and in an alloy it also counts how the atoms share the space.", "Our own script averages the atoms' charges, and gives any maximum of the density on a bond between two like atoms of a non-metal or metalloid to those atoms.", "The remaining notes are on the crystal's structure and ground state.", "The gap in r²SCAN is typically 20 to 30% too narrow, by our tests."], "structure": {"cell": {"a": 5.763, "b": 10.987, "c": 6.562, "beta": 114.68}, "sites": [["Ca", "4e", 0, 0.0963, 0.25], ["Ca", "4e", 0, 0.803, 0.25], ["Si", "4e", 0, 0.378, 0.25], ["O", "8f", 0.0436, 0.2844, 0.0727], ["O", "8f", 0.2358, 0.0445, 0.6381]], "relaxed_in": "r²SCAN", "starting_structure": "a calculated one from the Alexandria database"}, "values": {"mean_charges_e": {"Ca": 1.6, "Si": 3.3, "O": -1.63}, "mean_basin_volumes_Å3": {"Ca": 12.2, "Si": 2.9, "O": 16.8}}, "ground_state": {"method": "r²SCAN", "program": "our DFT code", "energy_above_hull_meV_per_atom": 52, "magnetic_order": "none"}, "notes_on_the_results": {"notes": ["The remaining notes are on the crystal's structure and ground state.", "The crystal lies 52 meV per atom above another structure of this formula, a measured one (COD 9014595) in space group Pnma."]}, "run_times": {"this_property": ["Our DFT code, r²SCAN single point with Bader charges (14 atoms, 240 k-points): 10 s on 16 vCPUs (AMD EPYC)."]}}